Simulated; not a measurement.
{"material": "MgAg on 3C-SiC(001)", "family": "contacts to silicon carbide", "design": {"semiconductor": "3C-SiC", "face": "(001)", "contact": "MgAg"}, "name": "MgAg on 3C-SiC(001)", "semiconductor": "3C-SiC", "semiconductor_face": "(001)", "contact": "MgAg", "contact_structure": "relaxed from COD 1509456", "contact_space_group": "Pm-3m", "spin": "none, so any magnetic order is left out", "terminating_element": null, "segregated_element": null, "method": "Periodic cells of alternating semiconductor and contact, each with two interfaces and its own orientation of the contact, which takes the strain. The learned potential PET-MAD chose each cell's endings and arrangement. Our DFT code then relaxed all but the semiconductor's middle in r²SCAN (PAW, 480 eV). A barrier joins r²SCAN's Fermi level to the bulk's HSE06 band edges through the electrostatic potential in that middle, with spin–orbit coupling in the valence edge. It and the interface energy are means of the cell's two interfaces. The interface energy is against the bulk semiconductor and the strained contact, whose strain energy is the learned potential's, at the chemical potentials given, which are in the middle of any range that is left free, and against the pure element for any added atoms. That with no reservoir has each cell at the potentials that favour it least, of those that the two crystals allow. A relaxation has settled once its forces are under 0.12 eV/Å and the next step promises under 0.03 eV, or once they are under 0.35 eV/Å and two steps have gained under 0.03 eV.", "check_against_measurements": {"summary": "This method failed its comparison with measurements on such contacts. Against 8 published barriers of cleanly laid or reacted contacts on bare 6H-SiC, it was 0.39 eV off (root mean square), and 0.18 eV too high on average. Seven more, on oxygen-covered 3C-SiC, were 0.71 eV too low. Over all 15, the difference between two contacts was 0.51 eV off, which is worse than the 0.41 eV of predicting none, and had the right sign in only 12 of 23 pairs that differ by 0.2 eV or more. Most compounds, and interface energies, are unchecked. The calculated gaps are 0.11 to 0.14 eV under the measured ones in Hara's thesis (Kyoto University). So these values are this method's, and aren't known to be a real contact's.", "properties": {}}, "notes": ["every interface is clean and at 0 K; the search lets the outer 3 to 4 Å of each crystal mix, which for a reactive metal can take up most or all of the contact, as that may be only 11 Å thick", "the search is short and can miss the lowest arrangement, and the barriers have no image lowering or band bending", "the k-mesh is shifted to leave out the zone's centre, so states at a band's very edge aren't sampled; a negative barrier means that the Fermi level lies in the band, and its size is rough", "VASP supplied the band edges' small steps from the k-mesh to the true extrema, and the spin–orbit shift"], "electron_barrier_eV": 0.6, "hole_barrier_eV": 1.62, "hse06_band_gap_eV": 2.22, "interface_energy_J_per_m2": 1.96, "interface_energy_with_no_reservoir_J_per_m2": 2.33, "values_are": "means over the cells", "cells_without_a_result": 0, "barrier_standard_error_eV": 0.15, "barrier_standard_error_is": "from the difference between a cell's two interfaces", "chemical_potentials_against_the_elements_eV": {"Si": -0.36, "C": -0.36, "Mg": -0.21, "Ag": -0.21}, "cells": [{"contact_face": "(100)", "contact_strains_percent": [-6.8, -6.8], "area_angstrom2": 37.9, "formula": "C36Ag16Mg20Si40", "electron_barrier_eV": 0.67, "hole_barrier_eV": 1.55, "interface_energy_J_per_m2": 1.66, "k_mesh": [4, 4, 1], "largest_force_eV_per_angstrom": 0.094, "relaxation_settled": true, "thickest_mixed_layer_angstrom": 0.0, "contact_atoms": 36, "contact_atoms_over_3.6_angstrom_from_the_semiconductors": 28, "structure_from_the_learned_potential": {"lattice_angstrom": [[6.157, 0.0, 0.0], [0.0, 6.157, 0.0], [-3.071, -0.023, 38.925]], "species": ["Ag", "Ag", "Ag", "Ag", "Mg", "Mg", "Mg", "Mg", "Si", "Si", "Si", "Si", "C", "C", "C", "C", "Si", "Si", "Si", "Si", "C", "C", "C", "C", "Si", "Si", "Si", "Si", "C", "C", "C", "C", "Si", "Si", "Si", "Si", "C", "C", "C", "C", "Si", "Si", "Si", "Si", "C", "C", "C", "C", "Si", "Si", "Si", "Si", "C", "C", "C", "C", "Si", "Si", "Si", "Si", "C", "C", "C", "C", "Si", "Si", "Si", "Si", "C", "C", "C", "C", "Si", "Si", "Si", "Si", "C", "C", "C", "C", "Si", "Si", "Si", "Si", "Mg", "Mg", "Mg", "Mg", "Ag", "Ag", "Ag", "Ag", "Mg", "Mg", "Mg", "Mg", "Ag", "Ag", "Ag", "Ag", "Mg", "Mg", "Mg", "Mg", "Ag", "Ag", "Ag", "Ag", "Mg", "Mg", "Mg", "Mg"], "cartesian_positions_angstrom": [[1.508, 3.089, -14.472], [1.508, 6.168, -14.472], [4.658, 3.088, -14.472], [4.658, 6.168, -14.472], [3.083, 4.629, -12.708], [3.083, 1.551, -12.708], [6.16, 4.626, -12.517], [0.003, 1.547, -12.516], [4.402, 1.543, -10.348], [4.402, 4.622, -10.348], [1.754, 4.623, -10.347], [1.754, 1.544, -10.347], [4.603, 6.162, -9.261], [4.603, 3.083, -9.261], [1.552, 0.005, -9.262], [1.551, 3.084, -9.261], [6.156, 3.083, -8.198], [6.157, 6.161, -8.198], [3.078, 6.161, -8.148], [3.078, 3.083, -8.148], [6.155, 1.543, -7.101], [-0.002, 4.622, -7.101], [3.077, 1.543, -7.068], [3.078, 4.622, -7.067], [1.532, 1.541, -5.99], [4.623, 1.541, -5.99], [1.532, 4.62, -5.99], [4.623, 4.62, -5.99], [1.536, 0.002, -4.902], [1.536, 3.08, -4.902], [4.621, 0.002, -4.901], [4.621, 3.08, -4.901], [3.079, 3.079, -3.81], [3.079, 0.0, -3.81], [6.157, 3.079, -3.81], [6.157, 0.0, -3.81], [3.079, 4.618, -2.721], [3.079, 1.539, -2.721], [6.157, 4.618, -2.721], [6.157, 1.539, -2.721], [4.618, 1.539, -1.633], [4.618, 4.618, -1.633], [1.539, 1.539, -1.633], [1.539, 4.618, -1.633], [4.618, 3.079, -0.544], [4.618, 0.0, -0.544], [1.539, 3.079, -0.544], [1.539, 0.0, -0.544], [0.0, 0.0, 0.544], [0.0, 3.079, 0.544], [3.079, 0.0, 0.544], [3.079, 3.079, 0.544], [0.0, 1.539, 1.633], [0.0, 4.618, 1.633], [3.079, 1.539, 1.633], [3.079, 4.618, 1.633], [1.539, 4.618, 2.721], [1.539, 1.539, 2.721], [4.618, 4.618, 2.721], [4.618, 1.539, 2.721], [1.539, 0.0, 3.81], [1.539, 3.079, 3.81], [4.618, 0.0, 3.81], [4.618, 3.079, 3.81], [3.079, 3.082, 4.898], [3.079, -0.007, 4.898], [6.157, 3.081, 4.898], [6.157, -0.006, 4.898], [3.077, 1.537, 5.976], [-0.001, 1.537, 5.977], [3.078, 4.616, 6.007], [-0.0, 4.616, 6.007], [1.538, 1.536, 7.058], [4.616, 1.536, 7.058], [4.618, 4.614, 7.108], [1.539, 4.614, 7.108], [1.539, 3.062, 8.173], [1.538, 0.01, 8.172], [4.617, 0.01, 8.173], [4.618, 3.062, 8.173], [6.157, 2.855, 9.257], [3.079, 2.855, 9.257], [3.077, 0.21, 9.259], [6.156, 0.21, 9.259], [3.088, 4.61, 11.423], [0.01, 4.61, 11.422], [0.011, 1.53, 11.616], [3.089, 1.53, 11.617], [4.629, 6.11, 13.378], [1.549, 3.105, 13.378], [1.549, 6.11, 13.378], [4.628, 3.105, 13.378], [3.09, 4.608, 15.249], [3.09, 1.53, 15.212], [0.012, 4.608, 15.252], [0.012, 1.53, 15.215], [4.627, 6.155, 17.063], [4.627, 3.061, 17.062], [1.552, 6.155, 17.063], [1.552, 3.061, 17.062], [3.09, 4.608, 18.917], [3.09, 1.529, 18.927], [0.012, 4.608, 18.908], [0.012, 1.529, 18.917], [4.637, 6.144, 20.767], [4.637, 3.069, 20.767], [1.543, 6.144, 20.768], [1.543, 3.069, 20.768], [3.091, 4.606, 22.587], [3.091, 1.528, 22.584], [0.012, 4.606, 22.623], [0.012, 1.528, 22.62]]}, "structure_relaxed_in_r2scan": {"lattice_angstrom": [[6.157, 0.0, 0.0], [0.0, 6.157, 0.0], [-3.067, -0.021, 39.022]], "species": ["Ag", "Ag", "Ag", "Ag", "Mg", "Mg", "Mg", "Mg", "Si", "Si", "Si", "Si", "C", "C", "C", "C", "Si", "Si", "Si", "Si", "C", "C", "C", "C", "Si", "Si", "Si", "Si", "C", "C", "C", "C", "Si", "Si", "Si", "Si", "C", "C", "C", "C", "Si", "Si", "Si", "Si", "C", "C", "C", "C", "Si", "Si", "Si", "Si", "C", "C", "C", "C", "Si", "Si", "Si", "Si", "C", "C", "C", "C", "Si", "Si", "Si", "Si", "C", "C", "C", "C", "Si", "Si", "Si", "Si", "C", "C", "C", "C", "Si", "Si", "Si", "Si", "Mg", "Mg", "Mg", "Mg", "Ag", "Ag", "Ag", "Ag", "Mg", "Mg", "Mg", "Mg", "Ag", "Ag", "Ag", "Ag", "Mg", "Mg", "Mg", "Mg", "Ag", "Ag", "Ag", "Ag", "Mg", "Mg", "Mg", "Mg"], "cartesian_positions_angstrom": [[1.504, 3.09, -14.489], [1.504, 6.164, -14.489], [4.656, 3.09, -14.488], [4.656, 6.164, -14.488], [3.079, 4.626, -12.649], [3.079, 1.548, -12.657], [6.158, 4.626, -12.471], [0.0, 1.548, -12.471], [4.458, 1.542, -10.354], [4.47, 4.62, -10.353], [1.688, 4.62, -10.353], [1.7, 1.542, -10.354], [4.6, 6.16, -9.27], [4.6, 3.081, -9.27], [1.557, 0.003, -9.27], [1.557, 3.081, -9.27], [6.157, 3.08, -8.206], [6.157, 6.16, -8.207], [3.078, 6.159, -8.157], [3.078, 3.081, -8.157], [6.157, 1.541, -7.103], [-0.0, 4.62, -7.104], [3.078, 1.541, -7.071], [3.078, 4.62, -7.07], [1.533, 1.54, -5.994], [4.624, 1.541, -5.994], [1.532, 4.619, -5.994], [4.624, 4.619, -5.994], [1.536, 0.001, -4.902], [1.536, 3.08, -4.902], [4.621, 0.001, -4.902], [4.621, 3.08, -4.902], [3.079, 3.079, -3.81], [3.079, 0.0, -3.81], [6.157, 3.079, -3.81], [6.157, 0.0, -3.81], [3.079, 4.618, -2.721], [3.079, 1.539, -2.721], [6.157, 4.618, -2.721], [6.157, 1.539, -2.721], [4.618, 1.539, -1.633], [4.618, 4.618, -1.633], [1.539, 1.539, -1.633], [1.539, 4.618, -1.633], [4.618, 3.079, -0.544], [4.618, 0.0, -0.544], [1.539, 3.079, -0.544], [1.539, 0.0, -0.544], [0.0, 0.0, 0.544], [0.0, 3.079, 0.544], [3.079, 0.0, 0.544], [3.079, 3.079, 0.544], [0.0, 1.539, 1.633], [0.0, 4.618, 1.633], [3.079, 1.539, 1.633], [3.079, 4.618, 1.633], [1.539, 4.618, 2.721], [1.539, 1.539, 2.721], [4.618, 4.618, 2.721], [4.618, 1.539, 2.721], [1.539, 0.0, 3.81], [1.539, 3.079, 3.81], [4.618, 0.0, 3.81], [4.618, 3.079, 3.81], [3.079, 3.083, 4.901], [3.079, -0.006, 4.901], [6.157, 3.083, 4.901], [6.157, -0.006, 4.901], [3.079, 1.538, 5.977], [0.001, 1.538, 5.978], [3.079, 4.617, 6.008], [0.0, 4.617, 6.007], [1.54, 1.538, 7.062], [4.618, 1.538, 7.062], [4.619, 4.616, 7.109], [1.539, 4.616, 7.109], [1.539, 3.059, 8.172], [1.54, 0.015, 8.172], [4.619, 0.015, 8.171], [4.618, 3.059, 8.172], [6.157, 2.922, 9.256], [3.078, 2.938, 9.255], [3.079, 0.133, 9.254], [6.158, 0.149, 9.255], [3.086, 4.612, 11.375], [0.007, 4.613, 11.373], [0.008, 1.533, 11.551], [3.087, 1.533, 11.541], [4.624, 6.114, 13.372], [1.55, 3.107, 13.371], [1.55, 6.114, 13.372], [4.624, 3.107, 13.371], [3.088, 4.61, 15.275], [3.088, 1.531, 15.224], [0.01, 4.61, 15.273], [0.01, 1.531, 15.223], [4.628, 6.16, 17.06], [4.628, 3.058, 17.06], [1.55, 6.16, 17.06], [1.55, 3.058, 17.06], [3.09, 4.608, 18.936], [3.09, 1.529, 18.944], [0.011, 4.608, 18.929], [0.011, 1.529, 18.936], [4.641, 6.146, 20.816], [4.641, 3.068, 20.816], [1.539, 6.146, 20.816], [1.539, 3.068, 20.816], [3.091, 4.606, 22.61], [3.091, 1.528, 22.612], [0.012, 4.606, 22.662], [0.012, 1.528, 22.664]]}}, {"contact_face": "(110)", "contact_strains_percent": [-1.1, -6.8], "area_angstrom2": 56.9, "formula": "C54Ag24Mg24Si60", "electron_barrier_eV": 0.41, "hole_barrier_eV": 1.81, "interface_energy_J_per_m2": 1.87, "rough_electron_barriers_at_the_semiconductors_upper_and_lower_faces_from_the_field_in_its_middle_eV": [0.21, 0.62], "k_mesh": [4, 4, 1], "largest_force_eV_per_angstrom": 0.044, "relaxation_settled": true, "thickest_mixed_layer_angstrom": 0.0, "contact_atoms": 48, "contact_atoms_over_3.6_angstrom_from_the_semiconductors": 32, "structure_from_the_learned_potential": {"lattice_angstrom": [[6.157, 0.0, 0.0], [0.0, 9.236, 0.0], [-1.536, -0.827, 36.271]], "species": ["Mg", "Mg", "Mg", "Mg", "Ag", "Ag", "Ag", "Ag", "Ag", "Ag", "Mg", "Mg", "Ag", "Ag", "Mg", "Mg", "Si", "Si", "Si", "Si", "Si", "Si", "C", "C", "C", "C", "C", "C", "Si", "Si", "Si", "Si", "Si", "Si", "C", "C", "C", "C", "C", "C", "Si", "Si", "Si", "Si", "Si", "Si", "C", "C", "C", "C", "C", "C", "Si", "Si", "Si", "Si", "Si", "Si", "C", "C", "C", "C", "C", "C", "Si", "Si", "Si", "Si", "Si", "Si", "C", "C", "C", "C", "C", "C", "Si", "Si", "Si", "Si", "Si", "Si", "C", "C", "C", "C", "C", "C", "Si", "Si", "Si", "Si", "Si", "Si", "C", "C", "C", "C", "C", "C", "Si", "Si", "Si", "Si", "Si", "Si", "C", "C", "C", "C", "C", "C", "Si", "Si", "Si", "Si", "Si", "Si", "C", "C", "C", "C", "C", "C", "Si", "Si", "Si", "Si", "Si", "Si", "Mg", "Mg", "Mg", "Mg", "Ag", "Ag", "Ag", "Ag", "Ag", "Ag", "Ag", "Ag", "Mg", "Mg", "Mg", "Mg", "Mg", "Ag", "Mg", "Ag", "Mg", "Ag", "Mg", "Ag", "Mg", "Ag", "Mg", "Ag", "Mg", "Ag", "Mg", "Ag"], "cartesian_positions_angstrom": [[3.083, 1.549, -15.308], [0.004, 1.552, -15.252], [3.082, 6.174, -15.153], [0.005, 6.169, -15.119], [1.577, 8.492, -14.93], [4.587, 8.492, -14.93], [4.58, 3.848, -14.859], [1.585, 3.846, -14.86], [1.586, 1.535, -12.895], [4.575, 1.536, -12.895], [0.001, 8.473, -12.664], [0.004, 3.832, -12.624], [4.573, 6.154, -12.674], [1.59, 6.156, -12.668], [3.081, 8.522, -12.353], [3.081, 3.783, -12.312], [1.214, 1.543, -10.356], [4.94, 1.544, -10.355], [4.906, 7.677, -10.318], [1.25, 7.674, -10.32], [4.903, 4.647, -10.309], [1.25, 4.646, -10.308], [4.622, 0.009, -9.277], [1.535, 0.008, -9.278], [1.535, 3.076, -9.272], [4.621, 3.076, -9.272], [4.637, 6.164, -9.23], [1.519, 6.163, -9.228], [3.078, 0.008, -8.213], [3.078, 3.077, -8.21], [3.079, 6.162, -8.188], [6.158, 9.24, -8.157], [-0.0, 3.082, -8.154], [6.157, 6.162, -8.115], [3.077, 1.541, -7.106], [3.076, 4.615, -7.102], [3.077, 7.707, -7.102], [-0.001, 1.542, -7.074], [-0.001, 7.71, -7.06], [-0.001, 4.613, -7.06], [1.545, 1.541, -5.993], [4.61, 1.541, -5.994], [4.609, 4.616, -5.988], [1.546, 7.704, -5.988], [4.609, 7.703, -5.988], [1.546, 4.616, -5.987], [1.543, 3.077, -4.901], [1.543, 6.159, -4.903], [1.543, 0.004, -4.901], [4.613, 3.078, -4.902], [4.613, 6.159, -4.903], [4.613, 0.004, -4.901], [3.079, 0.0, -3.81], [3.079, 3.079, -3.81], [3.079, 6.157, -3.81], [6.157, 0.0, -3.81], [6.157, 3.079, -3.81], [6.157, 6.157, -3.81], [3.079, 1.539, -2.721], [3.079, 4.618, -2.721], [3.079, 7.696, -2.721], [6.157, 1.539, -2.721], [6.157, 4.618, -2.721], [6.157, 7.696, -2.721], [4.618, 7.696, -1.633], [4.618, 1.539, -1.633], [4.618, 4.618, -1.633], [1.539, 7.696, -1.633], [1.539, 1.539, -1.633], [1.539, 4.618, -1.633], [4.618, 0.0, -0.544], [4.618, 3.079, -0.544], [4.618, 6.157, -0.544], [1.539, 0.0, -0.544], [1.539, 3.079, -0.544], [1.539, 6.157, -0.544], [0.0, 6.157, 0.544], [0.0, 0.0, 0.544], [0.0, 3.079, 0.544], [3.079, 6.157, 0.544], [3.079, 0.0, 0.544], [3.079, 3.079, 0.544], [0.0, 7.696, 1.633], [0.0, 1.539, 1.633], [0.0, 4.618, 1.633], [3.079, 7.696, 1.633], [3.079, 1.539, 1.633], [3.079, 4.618, 1.633], [1.539, 4.618, 2.721], [1.539, 7.696, 2.721], [1.539, 1.539, 2.721], [4.618, 4.618, 2.721], [4.618, 7.696, 2.721], [4.618, 1.539, 2.721], [1.539, 6.157, 3.81], [1.539, 0.0, 3.81], [1.539, 3.079, 3.81], [4.618, 6.157, 3.81], [4.618, 0.0, 3.81], [4.618, 3.079, 3.81], [3.079, 3.078, 4.903], [3.079, 6.143, 4.891], [3.079, 0.008, 4.89], [6.158, 3.078, 4.903], [6.158, 6.142, 4.891], [6.157, 0.008, 4.89], [3.079, 7.693, 5.949], [6.157, 7.693, 5.948], [6.157, 1.548, 6.012], [3.079, 1.548, 6.013], [3.079, 4.605, 6.019], [6.157, 4.604, 6.019], [1.539, 7.692, 7.01], [4.618, 7.692, 7.01], [4.619, 1.542, 7.104], [1.54, 1.543, 7.104], [1.539, 4.607, 7.113], [4.618, 4.607, 7.113], [1.54, 9.212, 8.121], [4.618, 9.211, 8.122], [1.539, 6.176, 8.132], [4.617, 6.176, 8.132], [4.618, 3.072, 8.253], [1.54, 3.072, 8.253], [0.001, 8.975, 9.175], [3.079, 8.975, 9.176], [6.157, 6.422, 9.187], [3.078, 6.422, 9.187], [3.08, 3.052, 9.361], [0.001, 3.052, 9.361], [4.623, 5.28, 11.27], [1.544, 5.28, 11.269], [1.544, 0.896, 11.239], [4.623, 0.896, 11.24], [0.008, 7.703, 11.48], [3.086, 7.703, 11.48], [3.084, 3.085, 11.867], [0.007, 3.085, 11.867], [3.086, 5.381, 13.727], [0.009, 5.381, 13.727], [3.086, 0.765, 13.684], [0.01, 0.765, 13.684], [4.626, 7.688, 13.964], [1.548, 7.689, 13.968], [1.548, 3.073, 14.202], [4.626, 3.073, 14.197], [4.626, 0.743, 16.166], [0.002, 3.059, 16.6], [4.626, 5.376, 16.233], [0.005, 7.677, 16.441], [1.548, 0.745, 16.175], [3.091, 3.059, 16.6], [1.547, 5.374, 16.241], [3.09, 7.677, 16.441], [4.626, 7.661, 18.877], [0.0, 0.737, 18.561], [4.626, 3.048, 18.985], [0.001, 5.357, 18.661], [1.548, 7.659, 18.847], [3.095, 0.737, 18.561], [1.548, 3.051, 18.952], [3.094, 5.357, 18.66]]}, "structure_relaxed_in_r2scan": {"lattice_angstrom": [[6.157, 0.0, 0.0], [0.0, 9.236, 0.0], [-1.533, -0.962, 36.445]], "species": ["Mg", "Mg", "Mg", "Mg", "Ag", "Ag", "Ag", "Ag", "Ag", "Ag", "Mg", "Mg", "Ag", "Ag", "Mg", "Mg", "Si", "Si", "Si", "Si", "Si", "Si", "C", "C", "C", "C", "C", "C", "Si", "Si", "Si", "Si", "Si", "Si", "C", "C", "C", "C", "C", "C", "Si", "Si", "Si", "Si", "Si", "Si", "C", "C", "C", "C", "C", "C", "Si", "Si", "Si", "Si", "Si", "Si", "C", "C", "C", "C", "C", "C", "Si", "Si", "Si", "Si", "Si", "Si", "C", "C", "C", "C", "C", "C", "Si", "Si", "Si", "Si", "Si", "Si", "C", "C", "C", "C", "C", "C", "Si", "Si", "Si", "Si", "Si", "Si", "C", "C", "C", "C", "C", "C", "Si", "Si", "Si", "Si", "Si", "Si", "C", "C", "C", "C", "C", "C", "Si", "Si", "Si", "Si", "Si", "Si", "C", "C", "C", "C", "C", "C", "Si", "Si", "Si", "Si", "Si", "Si", "Mg", "Mg", "Mg", "Mg", "Ag", "Ag", "Ag", "Ag", "Ag", "Ag", "Ag", "Ag", "Mg", "Mg", "Mg", "Mg", "Mg", "Ag", "Mg", "Ag", "Mg", "Ag", "Mg", "Ag", "Mg", "Ag", "Mg", "Ag", "Mg", "Ag", "Mg", "Ag"], "cartesian_positions_angstrom": [[3.08, 1.606, -15.369], [0.002, 1.608, -15.305], [3.08, 6.226, -15.316], [0.002, 6.226, -15.232], [1.585, 8.561, -14.872], [4.576, 8.561, -14.872], [4.572, 3.874, -14.82], [1.588, 3.874, -14.82], [1.58, 1.561, -12.883], [4.579, 1.561, -12.883], [0.001, 8.464, -12.577], [0.001, 3.916, -12.556], [4.558, 6.206, -12.9], [1.602, 6.206, -12.9], [3.08, 8.528, -12.265], [3.08, 3.85, -12.272], [1.22, 1.533, -10.351], [4.938, 1.533, -10.351], [4.848, 7.683, -10.334], [1.31, 7.684, -10.334], [4.832, 4.612, -10.325], [1.327, 4.612, -10.325], [4.63, -0.002, -9.263], [1.528, -0.002, -9.263], [1.528, 3.063, -9.257], [4.63, 3.063, -9.257], [4.646, 6.151, -9.257], [1.511, 6.151, -9.257], [3.079, 0.001, -8.209], [3.079, 3.064, -8.204], [3.079, 6.154, -8.204], [6.158, 9.232, -8.147], [0.001, 3.069, -8.144], [6.158, 6.152, -8.129], [3.079, 1.533, -7.094], [3.079, 4.612, -7.103], [3.079, 7.694, -7.102], [0.0, 1.533, -7.058], [0.0, 7.695, -7.058], [0.0, 4.611, -7.058], [1.548, 1.536, -5.989], [4.61, 1.536, -5.989], [4.609, 4.614, -5.99], [1.548, 7.695, -5.989], [4.609, 7.695, -5.989], [1.549, 4.614, -5.99], [1.544, 3.077, -4.898], [1.544, 6.155, -4.899], [1.544, -0.002, -4.897], [4.613, 3.077, -4.898], [4.614, 6.155, -4.899], [4.614, -0.002, -4.897], [3.079, 0.0, -3.81], [3.079, 3.079, -3.81], [3.079, 6.157, -3.81], [6.157, 0.0, -3.81], [6.157, 3.079, -3.81], [6.157, 6.157, -3.81], [3.079, 1.539, -2.721], [3.079, 4.618, -2.721], [3.079, 7.696, -2.721], [6.157, 1.539, -2.721], [6.157, 4.618, -2.721], [6.157, 7.696, -2.721], [4.618, 7.696, -1.633], [4.618, 1.539, -1.633], [4.618, 4.618, -1.633], [1.539, 7.696, -1.633], [1.539, 1.539, -1.633], [1.539, 4.618, -1.633], [4.618, 0.0, -0.544], [4.618, 3.079, -0.544], [4.618, 6.157, -0.544], [1.539, 0.0, -0.544], [1.539, 3.079, -0.544], [1.539, 6.157, -0.544], [0.0, 6.157, 0.544], [0.0, 0.0, 0.544], [0.0, 3.079, 0.544], [3.079, 6.157, 0.544], [3.079, 0.0, 0.544], [3.079, 3.079, 0.544], [0.0, 7.696, 1.633], [0.0, 1.539, 1.633], [0.0, 4.618, 1.633], [3.079, 7.696, 1.633], [3.079, 1.539, 1.633], [3.079, 4.618, 1.633], [1.539, 4.618, 2.721], [1.539, 7.696, 2.721], [1.539, 1.539, 2.721], [4.618, 4.618, 2.721], [4.618, 7.696, 2.721], [4.618, 1.539, 2.721], [1.539, 6.157, 3.81], [1.539, 0.0, 3.81], [1.539, 3.079, 3.81], [4.618, 6.157, 3.81], [4.618, 0.0, 3.81], [4.618, 3.079, 3.81], [3.079, 3.081, 4.904], [3.079, 6.147, 4.894], [3.079, 0.013, 4.893], [6.157, 3.081, 4.904], [6.157, 6.147, 4.893], [6.157, 0.013, 4.892], [3.079, 7.699, 5.947], [6.157, 7.699, 5.947], [6.157, 1.554, 6.01], [3.079, 1.554, 6.01], [3.079, 4.609, 6.013], [6.157, 4.609, 6.013], [1.539, 7.699, 7.011], [4.618, 7.699, 7.011], [4.618, 1.546, 7.106], [1.539, 1.546, 7.105], [1.54, 4.621, 7.11], [4.618, 4.621, 7.11], [1.54, 9.218, 8.119], [4.618, 9.218, 8.12], [1.54, 6.186, 8.125], [4.618, 6.187, 8.125], [4.618, 3.083, 8.257], [1.54, 3.082, 8.257], [0.001, 8.953, 9.186], [3.079, 8.953, 9.186], [6.158, 6.446, 9.201], [3.079, 6.446, 9.201], [3.079, 3.088, 9.371], [0.0, 3.088, 9.371], [4.622, 5.343, 11.354], [1.543, 5.342, 11.35], [1.544, 0.87, 11.306], [4.622, 0.869, 11.31], [0.004, 7.72, 11.53], [3.083, 7.72, 11.53], [3.082, 3.102, 11.869], [0.005, 3.102, 11.869], [3.081, 5.351, 13.789], [0.009, 5.351, 13.789], [3.081, 0.775, 13.71], [0.009, 0.775, 13.711], [4.623, 7.679, 13.982], [1.545, 7.68, 13.99], [1.544, 3.048, 14.213], [4.623, 3.049, 14.206], [4.625, 0.696, 16.213], [-0.002, 3.021, 16.643], [4.625, 5.354, 16.269], [0.003, 7.637, 16.556], [1.546, 0.699, 16.232], [3.094, 3.021, 16.643], [1.546, 5.352, 16.28], [3.089, 7.637, 16.556], [4.625, 7.599, 19.015], [-0.009, 0.691, 18.64], [4.625, 2.998, 19.1], [-0.002, 5.299, 18.672], [1.547, 7.606, 18.967], [3.102, 0.691, 18.64], [1.546, 2.99, 19.047], [3.095, 5.299, 18.672]]}}, {"contact_face": "(210)", "contact_strains_percent": [4.2, -6.8], "area_angstrom2": 47.4, "formula": "C45Ag16Mg17Si49", "electron_barrier_eV": 0.67, "hole_barrier_eV": 1.55, "interface_energy_J_per_m2": 2.11, "rough_electron_barriers_at_the_semiconductors_upper_and_lower_faces_from_the_field_in_its_middle_eV": [0.1, 1.23], "k_mesh": [4, 4, 1], "largest_force_eV_per_angstrom": 0.106, "relaxation_settled": true, "thickest_mixed_layer_angstrom": 0.0, "contact_atoms": 33, "contact_atoms_over_3.6_angstrom_from_the_semiconductors": 21, "structure_from_the_learned_potential": {"lattice_angstrom": [[3.079, 6.157, 0.0], [-6.157, 3.079, 0.0], [-0.352, 0.984, 33.869]], "species": ["Mg", "Mg", "Ag", "Ag", "Mg", "Mg", "Ag", "Ag", "Mg", "Mg", "Si", "Si", "Si", "Si", "C", "C", "C", "C", "C", "Si", "Si", "Si", "Si", "Si", "C", "C", "C", "C", "C", "Si", "Si", "Si", "Si", "Si", "C", "C", "C", "C", "C", "Si", "Si", "Si", "Si", "Si", "C", "C", "C", "C", "C", "Si", "Si", "Si", "Si", "Si", "C", "C", "C", "C", "C", "Si", "Si", "Si", "Si", "Si", "C", "C", "C", "C", "C", "Si", "Si", "Si", "Si", "Si", "C", "C", "C", "C", "C", "Si", "Si", "Si", "Si", "Si", "C", "C", "C", "C", "C", "Si", "Si", "Si", "Si", "Si", "C", "C", "C", "C", "C", "Si", "Si", "Si", "Si", "Si", "Mg", "Ag", "Ag", "Mg", "Mg", "Ag", "Ag", "Mg", "Mg", "Ag", "Ag", "Mg", "Mg", "Ag", "Ag", "Mg", "Mg", "Ag", "Ag", "Mg", "Mg", "Ag", "Ag"], "cartesian_positions_angstrom": [[2.767, 6.219, -14.845], [1.202, 3.102, -14.702], [0.155, 5.653, -14.047], [-1.482, 2.441, -13.89], [-0.897, 8.015, -12.966], [-2.599, 4.968, -12.899], [-3.618, 7.735, -12.603], [-5.43, 4.317, -12.575], [-0.013, 3.783, -11.942], [-1.697, 1.464, -10.726], [-1.756, 7.723, -10.361], [-4.34, 4.608, -10.33], [-1.872, 4.655, -10.252], [1.885, 4.629, -10.194], [-1.544, 3.122, -9.291], [-4.619, 3.09, -9.252], [-1.555, 6.2, -9.246], [-4.606, 6.131, -9.248], [1.541, 6.113, -9.227], [-0.033, 3.086, -8.219], [0.019, 6.151, -8.197], [-3.053, 3.056, -8.193], [-0.017, 0.033, -8.178], [-3.075, 6.165, -8.121], [-0.007, 4.615, -7.088], [-0.006, 1.563, -7.086], [0.005, 7.687, -7.084], [-3.08, 4.604, -7.072], [-3.073, 7.716, -7.064], [1.533, 4.624, -5.994], [-4.624, 4.623, -5.994], [-1.536, 4.612, -5.991], [-1.539, 1.542, -5.993], [-1.532, 7.698, -5.99], [-4.618, 3.082, -4.898], [1.538, 3.083, -4.898], [1.538, 6.161, -4.896], [-1.54, 3.077, -4.894], [-1.538, 6.156, -4.898], [0.0, 6.157, -3.81], [-3.079, 3.079, -3.81], [-3.079, 6.157, -3.81], [0.0, 0.0, -3.81], [0.0, 3.079, -3.81], [-3.079, 1.539, -2.721], [-3.079, 4.618, -2.721], [-3.079, 7.696, -2.721], [0.0, 1.539, -2.721], [0.0, 4.618, -2.721], [1.539, 4.618, -1.633], [-1.539, 1.539, -1.633], [-1.539, 4.618, -1.633], [-1.539, 7.696, -1.633], [-4.618, 4.618, -1.633], [1.539, 6.157, -0.544], [-1.539, 3.079, -0.544], [-1.539, 6.157, -0.544], [-4.618, 3.079, -0.544], [1.539, 3.079, -0.544], [-3.079, 6.157, 0.544], [0.0, 0.0, 0.544], [0.0, 3.079, 0.544], [0.0, 6.157, 0.544], [-3.079, 3.079, 0.544], [-3.079, 7.696, 1.633], [0.0, 1.539, 1.633], [0.0, 4.618, 1.633], [-3.079, 1.539, 1.633], [-3.079, 4.618, 1.633], [-1.539, 4.618, 2.721], [-1.539, 7.696, 2.721], [-4.618, 4.618, 2.721], [1.539, 4.618, 2.721], [-1.539, 1.539, 2.721], [-1.539, 6.157, 3.81], [-4.618, 3.079, 3.81], [1.539, 3.079, 3.81], [1.539, 6.157, 3.81], [-1.539, 3.079, 3.81], [-0.001, 3.084, 4.895], [-0.001, 6.153, 4.895], [-3.076, 3.076, 4.897], [-3.077, 6.154, 4.894], [-0.001, -0.005, 4.898], [0.008, 1.545, 5.981], [-0.009, 7.687, 5.99], [-3.046, 4.619, 5.992], [-3.1, 7.684, 5.997], [-0.008, 4.622, 6.004], [-4.588, 4.614, 7.042], [-1.536, 1.539, 7.059], [-1.561, 7.674, 7.07], [1.516, 4.624, 7.099], [-1.523, 4.618, 7.117], [-4.614, 3.072, 8.086], [-4.61, 6.142, 8.151], [1.525, 6.17, 8.169], [-1.524, 3.072, 8.196], [-1.55, 6.148, 8.259], [0.027, 0.194, 9.17], [-3.135, 2.796, 9.197], [0.061, 2.683, 9.252], [-3.158, 6.257, 9.304], [0.055, 6.565, 9.318], [-1.362, 4.574, 10.364], [-2.548, 7.912, 11.159], [-3.831, 4.302, 11.183], [1.073, 3.871, 11.687], [-0.53, 1.153, 11.736], [-0.07, 6.418, 12.036], [-1.588, 3.416, 12.846], [-2.611, 5.935, 13.305], [-4.223, 2.681, 13.406], [2.342, 5.273, 13.875], [0.877, 2.174, 13.985], [-1.824, 1.492, 14.779], [-0.198, 4.738, 14.754], [-2.867, 4.078, 15.492], [-1.394, 7.109, 15.639], [-5.533, 3.443, 16.253], [-3.993, 6.52, 16.277], [-0.464, 2.871, 16.917], [1.042, 5.896, 16.979], [-3.116, 2.286, 17.698], [-1.596, 5.278, 17.784], [-4.166, 4.707, 18.636], [-2.653, 7.757, 18.627]]}, "structure_relaxed_in_r2scan": {"lattice_angstrom": [[3.079, 6.157, 0.0], [-6.157, 3.079, 0.0], [-0.344, 0.987, 33.799]], "species": ["Mg", "Mg", "Ag", "Ag", "Mg", "Mg", "Ag", "Ag", "Mg", "Mg", "Si", "Si", "Si", "Si", "C", "C", "C", "C", "C", "Si", "Si", "Si", "Si", "Si", "C", "C", "C", "C", "C", "Si", "Si", "Si", "Si", "Si", "C", "C", "C", "C", "C", "Si", "Si", "Si", "Si", "Si", "C", "C", "C", "C", "C", "Si", "Si", "Si", "Si", "Si", "C", "C", "C", "C", "C", "Si", "Si", "Si", "Si", "Si", "C", "C", "C", "C", "C", "Si", "Si", "Si", "Si", "Si", "C", "C", "C", "C", "C", "Si", "Si", "Si", "Si", "Si", "C", "C", "C", "C", "C", "Si", "Si", "Si", "Si", "Si", "C", "C", "C", "C", "C", "Si", "Si", "Si", "Si", "Si", "Mg", "Ag", "Ag", "Mg", "Mg", "Ag", "Ag", "Mg", "Mg", "Ag", "Ag", "Mg", "Mg", "Ag", "Ag", "Mg", "Mg", "Ag", "Ag", "Mg", "Mg", "Ag", "Ag"], "cartesian_positions_angstrom": [[2.837, 6.163, -14.837], [1.252, 3.066, -14.7], [0.245, 5.648, -14.037], [-1.476, 2.361, -13.851], [-0.891, 7.98, -12.965], [-2.607, 4.915, -12.874], [-3.566, 7.72, -12.514], [-5.404, 4.313, -12.572], [-0.001, 3.77, -11.965], [-1.705, 1.492, -10.675], [-1.674, 7.727, -10.367], [-4.366, 4.609, -10.324], [-1.825, 4.652, -10.262], [1.798, 4.617, -10.186], [-1.553, 3.133, -9.263], [-4.625, 3.091, -9.255], [-1.558, 6.204, -9.258], [-4.61, 6.125, -9.241], [1.545, 6.106, -9.222], [-0.038, 3.085, -8.2], [0.014, 6.15, -8.19], [-3.06, 3.056, -8.18], [-0.015, 0.039, -8.171], [-3.072, 6.166, -8.121], [-0.008, 4.617, -7.082], [-0.009, 1.56, -7.077], [0.001, 7.686, -7.08], [-3.085, 4.61, -7.068], [-3.074, 7.716, -7.066], [1.532, 4.625, -5.992], [-4.626, 4.624, -5.99], [-1.539, 4.613, -5.988], [-1.543, 1.541, -5.99], [-1.534, 7.698, -5.988], [-4.618, 3.082, -4.895], [1.538, 3.083, -4.895], [1.538, 6.16, -4.894], [-1.541, 3.077, -4.892], [-1.539, 6.156, -4.895], [0.0, 6.157, -3.81], [-3.079, 3.079, -3.81], [-3.079, 6.157, -3.81], [0.0, 0.0, -3.81], [0.0, 3.079, -3.81], [-3.079, 1.539, -2.721], [-3.079, 4.618, -2.721], [-3.079, 7.696, -2.721], [0.0, 1.539, -2.721], [0.0, 4.618, -2.721], [1.539, 4.618, -1.633], [-1.539, 1.539, -1.633], [-1.539, 4.618, -1.633], [-1.539, 7.696, -1.633], [-4.618, 4.618, -1.633], [1.539, 6.157, -0.544], [-1.539, 3.079, -0.544], [-1.539, 6.157, -0.544], [-4.618, 3.079, -0.544], [1.539, 3.079, -0.544], [-3.079, 6.157, 0.544], [0.0, 0.0, 0.544], [0.0, 3.079, 0.544], [0.0, 6.157, 0.544], [-3.079, 3.079, 0.544], [-3.079, 7.696, 1.633], [0.0, 1.539, 1.633], [0.0, 4.618, 1.633], [-3.079, 1.539, 1.633], [-3.079, 4.618, 1.633], [-1.539, 4.618, 2.721], [-1.539, 7.696, 2.721], [-4.618, 4.618, 2.721], [1.539, 4.618, 2.721], [-1.539, 1.539, 2.721], [-1.539, 6.157, 3.81], [-4.618, 3.079, 3.81], [1.539, 3.079, 3.81], [1.539, 6.157, 3.81], [-1.539, 3.079, 3.81], [-0.001, 3.086, 4.894], [-0.002, 6.156, 4.895], [-3.076, 3.08, 4.895], [-3.078, 6.16, 4.893], [-0.002, -0.0, 4.896], [0.008, 1.548, 5.981], [-0.01, 7.693, 5.99], [-3.048, 4.623, 5.986], [-3.103, 7.692, 5.996], [-0.007, 4.625, 6.0], [-4.585, 4.622, 7.038], [-1.536, 1.545, 7.057], [-1.567, 7.689, 7.067], [1.51, 4.632, 7.098], [-1.523, 4.624, 7.109], [-4.62, 3.089, 8.093], [-4.615, 6.146, 8.153], [1.522, 6.179, 8.172], [-1.521, 3.079, 8.189], [-1.553, 6.161, 8.246], [0.018, 0.183, 9.195], [-3.123, 2.833, 9.201], [0.045, 2.731, 9.268], [-3.15, 6.246, 9.3], [0.046, 6.572, 9.322], [-1.357, 4.638, 10.447], [-2.59, 7.865, 11.152], [-3.83, 4.306, 11.186], [1.056, 3.848, 11.736], [-0.478, 1.097, 11.798], [-0.059, 6.455, 12.072], [-1.622, 3.359, 12.849], [-2.613, 5.93, 13.29], [-4.267, 2.675, 13.399], [2.308, 5.22, 13.912], [0.901, 2.184, 14.003], [-1.846, 1.462, 14.764], [-0.225, 4.732, 14.738], [-2.878, 4.079, 15.477], [-1.403, 7.092, 15.615], [-5.529, 3.418, 16.221], [-3.98, 6.509, 16.275], [-0.455, 2.844, 16.878], [1.075, 5.877, 16.933], [-3.082, 2.254, 17.636], [-1.546, 5.242, 17.756], [-4.113, 4.665, 18.576], [-2.589, 7.696, 18.603]]}}, {"contact_face": "(100)", "contact_strains_percent": [4.2, 4.2], "area_angstrom2": 47.4, "formula": "C45Ag20Mg16Si50", "electron_barrier_eV": 0.66, "hole_barrier_eV": 1.56, "interface_energy_J_per_m2": 2.2, "k_mesh": [4, 4, 1], "largest_force_eV_per_angstrom": 0.1, "relaxation_settled": true, "thickest_mixed_layer_angstrom": 0.0, "contact_atoms": 36, "contact_atoms_over_3.6_angstrom_from_the_semiconductors": 24, "structure_from_the_learned_potential": {"lattice_angstrom": [[3.079, 6.157, 0.0], [-6.157, 3.079, 0.0], [2.297, -2.346, 35.825]], "species": ["Ag", "Ag", "Ag", "Ag", "Mg", "Mg", "Mg", "Mg", "Ag", "Ag", "Ag", "Ag", "Si", "Si", "Si", "Si", "Si", "C", "C", "C", "C", "C", "Si", "Si", "Si", "Si", "Si", "C", "C", "C", "C", "C", "Si", "Si", "Si", "Si", "Si", "C", "C", "C", "C", "C", "Si", "Si", "Si", "Si", "Si", "C", "C", "C", "C", "C", "Si", "Si", "Si", "Si", "Si", "C", "C", "C", "C", "C", "Si", "Si", "Si", "Si", "Si", "C", "C", "C", "C", "C", "Si", "Si", "Si", "Si", "Si", "C", "C", "C", "C", "C", "Si", "Si", "Si", "Si", "Si", "C", "C", "C", "C", "C", "Si", "Si", "Si", "Si", "Si", "C", "C", "C", "C", "C", "Si", "Si", "Si", "Si", "Si", "Ag", "Ag", "Ag", "Ag", "Mg", "Mg", "Mg", "Mg", "Ag", "Ag", "Ag", "Ag", "Mg", "Mg", "Mg", "Mg", "Ag", "Ag", "Ag", "Ag", "Mg", "Mg", "Mg", "Mg"], "cartesian_positions_angstrom": [[-1.684, 3.782, -15.358], [-4.481, 5.5, -15.36], [0.214, 7.0, -15.285], [-3.296, 8.443, -15.289], [-2.051, 6.252, -13.871], [-4.113, 3.03, -13.869], [0.594, 4.635, -13.648], [-0.598, 1.568, -13.646], [-1.882, 3.882, -12.524], [-4.29, 5.406, -12.517], [0.174, 7.298, -12.248], [-3.255, 8.128, -12.245], [-1.538, 7.703, -10.409], [-5.009, 4.628, -10.315], [-1.152, 4.617, -10.313], [1.29, 4.625, -10.31], [-1.296, 1.538, -10.309], [-4.619, 3.072, -9.302], [-1.539, 6.176, -9.302], [-1.518, 3.095, -9.243], [1.517, 3.071, -9.242], [1.539, 6.16, -9.22], [-3.075, 3.097, -8.205], [-3.083, 6.147, -8.206], [-3.076, 9.214, -8.164], [-0.003, 6.187, -8.163], [0.0, 3.082, -8.126], [-3.079, 4.622, -7.099], [-3.073, 7.678, -7.09], [-3.087, 1.566, -7.09], [-0.007, 4.639, -7.071], [0.005, 1.525, -7.07], [1.541, 4.62, -5.99], [-1.543, 1.541, -5.99], [-1.546, 4.623, -5.989], [-1.54, 7.699, -5.99], [-4.612, 4.617, -5.99], [-4.617, 3.079, -4.9], [1.54, 3.079, -4.903], [1.539, 6.159, -4.902], [-1.541, 3.081, -4.903], [-1.541, 6.16, -4.9], [0.0, 6.157, -3.81], [-3.079, 3.079, -3.81], [-3.079, 6.157, -3.81], [0.0, 0.0, -3.81], [0.0, 3.079, -3.81], [-3.079, 1.539, -2.721], [-3.079, 4.618, -2.721], [-3.079, 7.696, -2.721], [0.0, 1.539, -2.721], [0.0, 4.618, -2.721], [1.539, 4.618, -1.633], [-1.539, 1.539, -1.633], [-1.539, 4.618, -1.633], [-1.539, 7.696, -1.633], [-4.618, 4.618, -1.633], [1.539, 6.157, -0.544], [-1.539, 3.079, -0.544], [-1.539, 6.157, -0.544], [-4.618, 3.079, -0.544], [1.539, 3.079, -0.544], [-3.079, 6.157, 0.544], [0.0, 0.0, 0.544], [0.0, 3.079, 0.544], [0.0, 6.157, 0.544], [-3.079, 3.079, 0.544], [-3.079, 7.696, 1.633], [0.0, 1.539, 1.633], [0.0, 4.618, 1.633], [-3.079, 1.539, 1.633], [-3.079, 4.618, 1.633], [-1.539, 4.618, 2.721], [-1.539, 7.696, 2.721], [-4.618, 4.618, 2.721], [1.539, 4.618, 2.721], [-1.539, 1.539, 2.721], [-1.539, 6.157, 3.81], [-4.618, 3.079, 3.81], [1.539, 3.079, 3.81], [1.539, 6.157, 3.81], [-1.539, 3.079, 3.81], [0.001, 3.073, 4.898], [0.002, 6.16, 4.898], [-3.08, 3.071, 4.898], [-3.079, 6.158, 4.898], [0.0, -0.001, 4.899], [0.017, 4.621, 5.978], [-3.096, 4.61, 5.978], [-3.057, 7.701, 5.998], [-0.023, 1.531, 5.998], [0.0, 7.694, 6.006], [-1.54, 4.614, 7.033], [-4.643, 4.612, 7.071], [1.564, 4.617, 7.071], [-1.524, 7.689, 7.112], [-1.554, 1.54, 7.114], [-4.618, 6.154, 8.129], [-1.526, 6.132, 8.148], [-1.553, 3.098, 8.15], [-4.629, 3.076, 8.209], [1.549, 6.153, 8.21], [-0.006, 5.759, 9.219], [-3.082, 5.905, 9.215], [-3.073, 3.465, 9.224], [0.004, 3.315, 9.22], [0.0, -0.001, 9.311], [-3.492, 7.522, 11.15], [0.394, 1.695, 11.154], [-0.777, 6.479, 11.425], [-2.327, 2.737, 11.434], [-0.001, 4.011, 12.549], [-3.104, 5.203, 12.547], [1.582, 6.653, 12.782], [-4.686, 2.558, 12.785], [0.678, 1.731, 14.189], [-3.784, 7.481, 14.186], [-0.915, 6.249, 14.261], [-2.195, 2.962, 14.27], [1.518, 6.82, 15.817], [-1.541, 8.552, 15.817], [0.033, 3.942, 15.804], [-3.14, 5.264, 15.803], [-2.217, 3.043, 17.368], [0.648, 1.553, 17.388], [-0.9, 6.17, 17.346], [2.409, 4.579, 17.368], [1.43, 6.842, 18.913], [-1.446, 8.484, 18.935], [0.077, 3.907, 18.913], [-3.194, 5.338, 18.936]]}, "structure_relaxed_in_r2scan": {"lattice_angstrom": [[3.079, 6.157, 0.0], [-6.157, 3.079, 0.0], [2.309, -2.362, 35.861]], "species": ["Ag", "Ag", "Ag", "Ag", "Mg", "Mg", "Mg", "Mg", "Ag", "Ag", "Ag", "Ag", "Si", "Si", "Si", "Si", "Si", "C", "C", "C", "C", "C", "Si", "Si", "Si", "Si", "Si", "C", "C", "C", "C", "C", "Si", "Si", "Si", "Si", "Si", "C", "C", "C", "C", "C", "Si", "Si", "Si", "Si", "Si", "C", "C", "C", "C", "C", "Si", "Si", "Si", "Si", "Si", "C", "C", "C", "C", "C", "Si", "Si", "Si", "Si", "Si", "C", "C", "C", "C", "C", "Si", "Si", "Si", "Si", "Si", "C", "C", "C", "C", "C", "Si", "Si", "Si", "Si", "Si", "C", "C", "C", "C", "C", "Si", "Si", "Si", "Si", "Si", "C", "C", "C", "C", "C", "Si", "Si", "Si", "Si", "Si", "Ag", "Ag", "Ag", "Ag", "Mg", "Mg", "Mg", "Mg", "Ag", "Ag", "Ag", "Ag", "Mg", "Mg", "Mg", "Mg", "Ag", "Ag", "Ag", "Ag", "Mg", "Mg", "Mg", "Mg"], "cartesian_positions_angstrom": [[-1.679, 3.747, -15.371], [-4.481, 5.528, -15.383], [0.25, 7.008, -15.305], [-3.311, 8.435, -15.318], [-2.038, 6.246, -13.98], [-4.111, 3.015, -13.981], [0.642, 4.661, -13.666], [-0.625, 1.518, -13.655], [-1.854, 3.897, -12.556], [-4.291, 5.348, -12.553], [0.069, 7.364, -12.228], [-3.141, 8.054, -12.234], [-1.542, 7.694, -10.341], [-4.994, 4.625, -10.325], [-1.182, 4.614, -10.324], [1.338, 4.63, -10.32], [-1.339, 1.536, -10.31], [-4.626, 3.077, -9.284], [-1.533, 6.161, -9.278], [-1.52, 3.094, -9.234], [1.519, 3.069, -9.242], [1.535, 6.158, -9.21], [-3.071, 3.1, -8.194], [-3.087, 6.138, -8.194], [-3.084, 9.212, -8.153], [0.002, 6.184, -8.149], [-0.002, 3.081, -8.124], [-3.081, 4.619, -7.083], [-3.078, 7.676, -7.082], [-3.085, 1.563, -7.08], [-0.002, 4.633, -7.062], [0.004, 1.527, -7.064], [1.542, 4.617, -5.984], [-1.543, 1.543, -5.987], [-1.543, 4.622, -5.986], [-1.542, 7.696, -5.991], [-4.614, 4.614, -5.984], [-4.618, 3.074, -4.897], [1.539, 3.077, -4.897], [1.539, 6.159, -4.899], [-1.54, 3.081, -4.898], [-1.54, 6.16, -4.897], [0.0, 6.157, -3.81], [-3.079, 3.079, -3.81], [-3.079, 6.157, -3.81], [0.0, 0.0, -3.81], [0.0, 3.079, -3.81], [-3.079, 1.539, -2.721], [-3.079, 4.618, -2.721], [-3.079, 7.696, -2.721], [0.0, 1.539, -2.721], [0.0, 4.618, -2.721], [1.539, 4.618, -1.633], [-1.539, 1.539, -1.633], [-1.539, 4.618, -1.633], [-1.539, 7.696, -1.633], [-4.618, 4.618, -1.633], [1.539, 6.157, -0.544], [-1.539, 3.079, -0.544], [-1.539, 6.157, -0.544], [-4.618, 3.079, -0.544], [1.539, 3.079, -0.544], [-3.079, 6.157, 0.544], [0.0, 0.0, 0.544], [0.0, 3.079, 0.544], [0.0, 6.157, 0.544], [-3.079, 3.079, 0.544], [-3.079, 7.696, 1.633], [0.0, 1.539, 1.633], [0.0, 4.618, 1.633], [-3.079, 1.539, 1.633], [-3.079, 4.618, 1.633], [-1.539, 4.618, 2.721], [-1.539, 7.696, 2.721], [-4.618, 4.618, 2.721], [1.539, 4.618, 2.721], [-1.539, 1.539, 2.721], [-1.539, 6.157, 3.81], [-4.618, 3.079, 3.81], [1.539, 3.079, 3.81], [1.539, 6.157, 3.81], [-1.539, 3.079, 3.81], [-0.001, 3.077, 4.898], [0.002, 6.161, 4.897], [-3.081, 3.076, 4.898], [-3.078, 6.16, 4.899], [-0.0, 0.001, 4.901], [0.014, 4.622, 5.974], [-3.092, 4.614, 5.975], [-3.056, 7.701, 5.993], [-0.026, 1.536, 5.992], [0.0, 7.697, 5.995], [-1.539, 4.618, 7.033], [-4.645, 4.623, 7.062], [1.563, 4.619, 7.062], [-1.518, 7.691, 7.106], [-1.562, 1.547, 7.107], [-4.618, 6.159, 8.117], [-1.525, 6.137, 8.14], [-1.553, 3.099, 8.15], [-4.621, 3.09, 8.2], [1.541, 6.151, 8.196], [-0.009, 5.795, 9.24], [-3.082, 5.955, 9.216], [-3.071, 3.454, 9.238], [0.007, 3.286, 9.221], [-0.005, -0.002, 9.255], [-3.425, 7.629, 11.144], [0.339, 1.601, 11.148], [-0.756, 6.475, 11.455], [-2.36, 2.749, 11.461], [0.048, 3.98, 12.556], [-3.153, 5.239, 12.553], [1.578, 6.654, 12.878], [-4.684, 2.566, 12.888], [0.677, 1.749, 14.218], [-3.781, 7.46, 14.2], [-0.946, 6.229, 14.26], [-2.159, 2.973, 14.287], [1.519, 6.818, 15.859], [-1.523, 8.558, 15.855], [0.048, 3.954, 15.822], [-3.153, 5.249, 15.825], [-2.195, 3.051, 17.374], [0.644, 1.541, 17.416], [-0.908, 6.15, 17.339], [2.436, 4.578, 17.376], [1.427, 6.828, 18.896], [-1.411, 8.466, 18.945], [0.09, 3.92, 18.894], [-3.195, 5.327, 18.944]]}}], "notes_on_the_results": {"notes": ["the search could add or remove atoms at the chemical potentials given, as if from a reservoir, and the interface energy includes what that gained; had the two crystals been their only source, with pure elements left over, the same cells would give 2.33 J/m², or less if those elements reacted in turn"]}, "run_times": ["structure search with the learned potential PET-MAD, 5 runs (112 to 162 atoms): 529 to 836 s each on 16 vCPUs (AMD EPYC).", "r²SCAN relaxation in our DFT code, 4 runs (112 to 162 atoms): 74 to 190 s each on 16 vCPUs (Intel Xeon).", "r²SCAN single point in our DFT code (112 atoms): 229 s on 16 vCPUs (Intel Xeon).", "r²SCAN single point in our DFT code, 3 runs (127 to 162 atoms): 129 to 307 s each on 16 vCPUs (Intel Xeon)."]}